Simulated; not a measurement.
{"formula": "Pd5AgS", "space_group": "P4/mmm", "property": "optical response and colour of a metal", "method": {"name": "r²SCAN", "program": "dft", "known_error": "In our tests on 21 metals, its reflectance near 633 nm missed the measured one by 4 percentage points in the median, but by 19 to 28 in copper, TiN and AuAl₂, and in an earlier test by 38 in VN."}, "notes": ["The spectrum is that of independent particles, without local fields or spin–orbit coupling. The free electrons' damping isn't calculated, but taken as 0.1 eV. The transitions between bands are smeared by 0.1 eV, and their lifetimes, which would smooth peaks and dips, are left out.", "A reflectance is a flat surface's at normal incidence, and the colour is that of its mirror reflection in daylight. They and ε are means over polarisations. The film is free-standing and has that mean ε, and the sunlight is AM1.5G. The sphere is far smaller than the wavelength, and a value for a range is a mean over photon energy.", "The lowest plasmon is taken as the first energy at which ε₁ rises through zero with an ε₂ under 2, or under 5 if that zero is sharp."], "structure": {"cell": {"a": 3.948, "c": 6.955}, "sites": [["Pd", "1a", 0, 0, 0], ["Pd", "4i", 0, 0.5, 0.2942], ["Ag", "1c", 0.5, 0.5, 0], ["S", "1b", 0, 0, 0.5]], "relaxed_in": "r²SCAN", "starting_structure": "a calculated one from the Alexandria database"}, "values": {"unscreened_plasma_energy_of_free_electrons_eV": 4.23, "least_unscreened_plasma_energy_over_polarisations_eV": 3.93, "polarisation_of_plasmon_and_onset": "along c", "lowest_plasmon_eV": null, "interband_onset_eV": null, "reflectance_percent": {"450 nm": 54, "550 nm": 55, "633 nm": 57, "650 nm": 58}, "permittivity_at_633_nm": {"ε1": -4.7, "ε2": 17}, "interband_ε2": {"0.5 eV": 39, "0.75 eV": 52, "1 eV": 55, "1.25 eV": 32, "1.5 eV": 26, "2 eV": 16, "3 eV": 13, "5 eV": 5.2}, "plasmonic_quality_−ε1/ε2_at_633_nm": 0.28, "colour_CIELAB": {"L*": 79, "a*": 1, "b*": 1, "C*": 1}, "sunlight_absorbed_by_an_opaque_piece_percent": 38, "daylight_through_a_10_nm_film_percent": 26, "width_of_hyperbolic_range_eV": 0.0, "absorption_of_a_small_sphere_in_water_um2_per_um3": {"400 to 700 nm": 17, "700 to 1350 nm": 4.7}, "mean_interband_ε2_from_800_to_2500_nm": 42}, "ground_state": {"method": "r²SCAN", "program": "dft", "energy_above_hull_meV_per_atom": 35, "magnetic_order": "none"}, "notes_on_the_results": {"notes": ["The free electrons' plasma energy is 4.23 eV (3.9 across c and 4.8 along c). The plasmon is given for light polarised along c, where the crystal conducts best. That polarisation's ε₁ first rises through zero at 0.70 eV, but with an ε₂ of 48 that is too damped to count as a plasmon. That polarisation has no plasmon up to 24 eV.", "Up to 8 eV, the mean ε₂ of the transitions between bands has a local peak of 63 at 0.9 eV. For light polarised along c, the ε₂ of the transitions between bands is already over 1 at 0.3 eV, the lowest energy that is looked at, so no onset is given.", "The absorption of a small sphere of it in water has no strong, clear peak between 0.5 and 5 eV, but rises to 80 μm² per μm³ by 5 eV. The sphere's plasmon needs ε₁ near −3.5 and a small ε₂.", "From 0.78 eV to 0.88 eV, ε₁ is negative for one polarisation and positive for another. But to count as hyperbolic it has to be larger in size than ε₂ in both, and no such range is 0.05 eV wide. Within that stretch it comes nearest at 0.85 eV, where ε is 5.0 + 68i across c and −4.7 + 55i along c."]}, "run_times": {"this_property": ["r²SCAN single point with independent-particle optics (7 atoms, 512 k-points, 118 bands, k·p interpolation between the k-points): 77 s on 4 vCPUs (AMD EPYC)."]}}